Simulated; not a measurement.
{"formula": "Ba3AgBiO6", "space_group": "R-3c", "property": "lattice thermal conductivity", "of": {"temperature_K": 600}, "method": {"name": "the phonons' Boltzmann equation with three-phonon, four-phonon and isotope scattering, and wave-like tunnelling between branches, on forces from r²SCAN", "program": "The DFT code, phono3py 4.13 and FourPhonon 1.3, with our own scripts for the force constants", "known_error": "In our tests near 300 K, some in PBEsol, crystals that were too anharmonic for this method or had imaginary modes came out at 0.3 to 4 times the measured value."}, "notes": ["The crystal is taken as perfectly ordered, and any mixing of its elements on one kind of site, as in a solid solution, would usually lower the conductivity, and greatly if their masses differ widely.", "Wavevectors q are in the reciprocal axes of the conventional cell.", "The vibrations are calculated without spin–orbit coupling, which can shift them with such heavy atoms.", "The remaining notes are on the crystal's structure and ground state.", "r²SCAN puts Cu's and Ag's filled d levels too high, so such a compound's gap is typically 0.8 to 1.5 eV too narrow, and can close."], "caution": "Some of these results are doubtful; see the notes after them.", "structure": {"cell": {"a": 10.37, "c": 12.42}, "sites": [["Ag", "6a", 0, 0, 0.25], ["Ba", "18e", 0.348, 0, 0.25], ["Bi", "6b", 0, 0, 0], ["O", "36f", 0.02, 0.1765, 0.4009]], "relaxed_in": "r²SCAN", "starting_structure": "a guess, made by putting other elements into another crystal's structure, and relaxing or resizing it with learned potentials"}, "values": {"conductivity_W_per_m_K": null}, "ground_state": {"method": "r²SCAN", "program": "dft", "energy_above_hull_meV_per_atom": 0, "magnetic_order": "none"}, "notes_on_the_results": {"notes": ["The conductivity isn't settled, since at 600 K the calculated widths of its phonons are on average 14.7% of their frequencies, and we trust this perturbation theory only up to 8%. Without four-phonon scattering, whose calculated rates are unsure once they are so high, the mean width would be 8.1%. The fitted force constants give no imaginary phonon.", "The solution itself came to 0.88 W/(m K), as a mean over directions. That and the figures below may be far off, and count as no values. In our tests, crystals that were too anharmonic mostly came out at 0.4 to 0.9 times their measured conductivities, but CuI at 4 times. The force constants were fitted to the forces in 64 randomly displaced supercells, with Born charges found by perturbation theory with r²SCAN.", "By direction, the solution came to 0.79 W/(m K) in the plane of a and b, and 1.07 along c.", "The heat capacity is 2.28 MJ/(m³ K). In displacements as large as classical thermal motion's, the cubic forces are 26% of the harmonic ones. The strongest bonds set that figure, which says little of a loosely held atom. Over all the modes, most of which carry little heat, the phonons' widths are on average 14.7% of their frequencies, and would be 8.1% without four-phonon scattering. Four-phonon collisions make 37% of the scattering of those that carry the heat.", "Half of the heat is carried by phonons below 50 cm⁻¹, and nine tenths below 247, in a spectrum that reaches 553 and whose widest gap runs from 380 to 422. Half is carried by free paths of over 3.4 nm, in modes that hold 0.83% of the heat capacity. Half is carried by phonons that are faster than 1.9 km/s, and half by those that live longer than 1.3 ps. These medians follow whichever modes still carry the heat, so more scattering can raise them.", "By frequency, in steps of 50 cm⁻¹ from zero, the shares of the heat are 50, 25, 9, 3, 2, 3 and 2%, with 5% above 350. By branch, counted from the lowest at each wavevector, the first 6 carry 16, 25, 8, 0, 3 and 3%, and the other 60 together 46%.", "These are the 8 modes with the largest shares of the heat on this mesh of 375 wavevectors, each with its number of equivalent wavevectors, its frequency, speed and lifetime, and their joint share: branch 2 at q = (1/5, 0, 0), ×6, 16 cm⁻¹, 2.2 km/s, 16 ps, 6.1%; branch 2 at q = (0, 1/5, 1/5), ×6, 23 cm⁻¹, 2.5 km/s, 10 ps, 4.2%; branch 2 at q = (1/5, 0, 1/5), ×6, 24 cm⁻¹, 2.5 km/s, 10 ps, 4.2%; branch 1 at q = (1/5, 0, 0), ×6, 14 cm⁻¹, 1.9 km/s, 13 ps, 3.6%; branch 3 at q = (0, 0, 1/5), ×2, 26 cm⁻¹, 4.8 km/s, 6.4 ps, 2.8%; branch 3 at q = (1/5, 0, 0), ×6, 31 cm⁻¹, 3.6 km/s, 2.3 ps, 2.5%; branch 1 at q = (1/5, 0, 1/5), ×6, 21 cm⁻¹, 2.1 km/s, 8.0 ps, 2.4%; branch 2 at q = (0, 0, 1/5), ×2, 10 cm⁻¹, 1.9 km/s, 32 ps, 2.2%. The modes nearest Γ also stand for the longer waves that the mesh misses, so their shares, and those of the lowest frequencies, depend on the mesh. The four-phonon rates are sampled at random, so the lifetime and share of a mode that is scattered mostly that way can be far off.", "It would be 34% higher without four-phonon scattering, the same with one isotope of each element, and the same by relaxation times. Tunnelling between modes gives 53% of it, or 0.46 W/(m K), which is left out of the shares of the heat above. Our own correction for the longest sound waves, which phono3py's mesh samples poorly, gives 6% of the conductivity. In grains of 100 nm, whose walls scatter every phonon, it is 0.84 W/(m K), or 95% as much. That includes 0.46 W/(m K) of tunnelling, which was calculated again with the walls' scattering added to the modes' widths. Of the heat in those grains, tunnelling aside, half is carried below 59 cm⁻¹ and nine tenths below 279, and the lowest three branches carry 43%. With tunnelling, the conductivity within such a grain is 0.75 W/(m K) along a, 0.75 along b and 1.01 along c. Tunnelling isn't calculated again for the mean values without four-phonon scattering and with one isotope of each element, but is held at 0.46 W/(m K).", "By the fitted force constants, the lowest optical mode at Γ is 43 cm⁻¹, moving the atoms mostly perpendicular to c, with 94% of its kinetic energy on Ag; and the lowest mode of the waves that double the cell, at q = (1/2, 0, 1/2), is 40 cm⁻¹, moving the atoms mostly perpendicular to c, with 79% of its kinetic energy on Ag and 17% on Ba. Under 40 cm⁻¹ the fit can be off by tens of cm⁻¹, and can hide a weak instability. A mode can be low because its atoms are heavy, so these shares needn't show which atom is held most loosely.", "At 600 K its phonons are strongly damped. Heat then also shifts their frequencies, which is left out, and can change the value by a third or more.", "A separate calculation of its harmonic spectrum, by frozen waves, found no imaginary mode at its own wavevectors."]}, "run_times": {"this_property": ["Drawing of randomly displaced supercells: 3 s on 4 vCPUs (AMD EPYC).", "r²SCAN single point, 68 runs: from 9 s (88 atoms, 4 k-points) to 70 s (110 atoms, 12 k-points) on 16 vCPUs, summing to 31 min.", "r²SCAN DFPT permittivity and Born charges with their ground state (22 atoms, 54 k-points, further k-points of its own for the field's response): 20 s on 16 vCPUs (AMD EPYC).", "phono3py and FourPhonon, phonon Boltzmann transport with three-phonon scattering and randomly sampled four-phonon processes, after a fit of force constants to given forces (22 atoms, 375 three-phonon q-points): 4.9 min on 16 vCPUs (Intel Xeon).", "Together these used 9.6 vCPU-hours."]}}